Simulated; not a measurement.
{"formula": "Y2In", "space_group": "P-62m", "property": "orbital make-up of the electronic states", "method": {"name": "r²SCAN, with Löwdin's projections of the states", "program": "our DFT code", "known_error": "In our tests on 61 crystals, our DFT code and VASP agreed within 0.05 eV on a centre and 1 point on a share nine times in ten, but another choice of orbitals often changes a share by 10 to 60% of itself, and typically moves a centre by 0.1 eV, or by 0.3 for an early metal's d and 0.7 for a metal's p."}, "notes": ["Our DFT code projects the states on free atoms' orbitals, made orthogonal by Löwdin's method, and our own script averages over energy, so counts and shares are approximate.", "A shell's centre is the mean energy of the middle 80% of its filled states, over all its element's atoms, and its marks are the means around their 10% and 90% points. Its count includes its share of the bonds, so a formally empty shell has one too.", "Energies are from the Fermi level, and states are counted down to −17 eV. A shell may have gaps between its marks, so its centre is a mean and needn't be a level. Weight in a distant band can pull a mark far out, and the centre too.", "Densities of states are of both spins, and are converged to about 5%, except beside narrow peaks and in dips. Those at the Fermi level are averaged over about 0.1 eV, so beside a steep edge they take in its tail.", "The rest of the states lies in shells that aren't named, such as most elements' outer s, or in no orbital, as between the atoms. Most metals' empty p shells aren't projected on, so their neighbours' counts and shares take in part of that weight.", "The d shell of Y is wide enough to take in part of the neighbours' states, so its weight in the filled states and at the Fermi level can be too high.", "These states are calculated without spin–orbit coupling, which would split In 5p.", "The remaining notes are on the crystal's structure and ground state.", "r²SCAN can give a metal moments that are too large, or that the real one lacks, and can choose the wrong order."], "values": {"filled_shells": {"Y 4d": {"electrons_per_atom": 1.9, "centre_eV": -1.28, "lower_mark_eV": -4.2, "upper_mark_eV": -0.3}, "In 5s": {"electrons_per_atom": 1.2, "centre_eV": -5.62, "lower_mark_eV": -6.4, "upper_mark_eV": -3.8}, "In 5p": {"electrons_per_atom": 2.6, "centre_eV": -1.51, "lower_mark_eV": -3.1, "upper_mark_eV": -0.6}}, "states_at_the_fermi_level_per_eV_per_atom": 0.63, "mean_states_per_eV_per_atom_in_ranges_from_the_fermi_level": {"−1.5 to 0 eV": 0.97, "−0.3 to 0 eV": 0.63, "0 to 0.3 eV": 0.66, "0 to 1.5 eV": 0.9}, "shares_at_the_fermi_level_percent": {"Y 4d": 79, "In 5p": 16, "In 5s": 1, "the rest": 5}, "states_at_the_fermi_level_per_eV_per_atom_of_its_element": {"Y 4d": 0.75, "In 5s": 0.011, "In 5p": 0.3}}, "structure": {"cell": {"a": 8.639, "c": 4.121}, "sites": [["Y", "3f", 0.3972, 0, 0], ["Y", "3g", 0.7335, 0, 0.5], ["In", "1a", 0, 0, 0], ["In", "2d", "1/3", "2/3", 0.5]], "relaxed_in": "r²SCAN", "starting_structure": "a calculated one from the Alexandria database"}, "ground_state": {"method": "r²SCAN", "program": "our DFT code", "energy_above_hull_meV_per_atom": 11, "magnetic_order": "ferromagnetic"}, "notes_on_the_results": {"notes": ["Within 1.5 eV of the Fermi level the density of states, per eV and atom and averaged over about 0.1 eV, is highest (1.53) at −0.95 eV. It stays above half of that from −1.33 to −0.43 eV. Within 1.5 eV of the Fermi level it is lowest (0.60) at +1.45 eV.", "The remaining notes are on the crystal's structure and ground state.", "The crystal lies 11 meV per atom above another structure of this formula, a measured one (COD 1539401) in space group P6_3/mmc."]}, "run_times": {"this_property": ["Our DFT code, r²SCAN single point with density of states (9 atoms, 225 k-points, 1,296-point k-mesh for the density of states, spin-polarised): 72 s on 16 vCPUs (Intel Xeon)."]}}